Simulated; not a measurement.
{"material": "amorphous SiO₂/largely crystalline HfO₂ with an oxide layer of 75% Zr and 25% Ca", "family": "dipole layers between amorphous silica and largely crystalline hafnia", "design": {"dopant": "Zr", "codopant": "Ca", "share": 25}, "added_cations_1e14_per_cm2": {"Ca": 1.81, "Zr": 5.44}, "method": "Learned potentials made this structure. NEP89 quenched the two films, and PET-MAD relaxed them, and then, with every mass set to 25 u, melted the middle of the stack at 5000 K, held it at 3200 K for 4.5 ps, cooled it to 1400 K in 9 ps and then to 100 K, and relaxed it. r²SCAN at 500 eV (PAW, Γ point, dipole correction) then relaxed it for up to 12 steps, towards 0.12 eV/Å. Atoms tagged 0 stayed where the potentials put them, and those tagged 2 moved as one body. The undoped stacks' and crystalline oxides' values were calculated beforehand in the DFT code, with the same PAW files. A threshold shift is the vacuum step of a blank, which is the same stack with a layer of HfO₂, less this stack's.", "check_against_measurements": "This method missed its check: for six elements, differences between mean shifts were 0.32 V off, where 0.25 was allowed and predicting no change gives 0.44. That supports a large change's direction, and not its size. The other quantities are unchecked. No measured shift was compared for Ca. No measured shift was compared for Zr.", "limits": "There is no silicon channel, gate metal or fixed charge, and the layer was put at the interface by hand. The potentials have no explicit long-range electrostatics. PET-MAD's energies favour large dipoles more than r²SCAN's do, so it probably exaggerates differences between layers. The slab's free faces can set its gap. The melt's height is fixed by an assumed volume for each oxide, which the added thickness mostly repeats.", "note": "This is one small glass. Its step scatters from glass to glass by 0.6 to 1.2 V, depending on the layer, so only the mean of many is a prediction. A state's shares are as the DFT code divides it among the atoms, and another division would give other shares.", "zero_of_the_shifts": "The blank only adds HfO₂ to HfO₂, which should shift nothing, yet its vacuum step lies 0.26 ± 0.05 V from that of the stack with no layer, for an unknown cause. So the zero of these shifts is unsure by about that much, and those from the blank were mostly more negative than the measured ones.", "threshold_shift_of_all_cells_V": {"mean": -0.308, "standard_error": 0.065, "cells": 126, "mean_from_the_stack_with_no_layer": -0.053}, "r2SCAN": {"vacuum_step_hafnia_less_silica_eV": 0.771, "slab_gap_eV": 3.088, "highest_filled_state_shares": {"O": 0.96, "Si": 0.0, "Hf": 0.04, "Ca": 0.0, "Zr": 0.0}, "lowest_empty_state_shares": {"O": 0.62, "Si": 0.35, "Hf": 0.0, "Ca": 0.03, "Zr": 0.0}, "threshold_shift_V": -2.611, "largest_force_left_eV_per_angstrom": 0.119, "dopants": {"Ca": {"effective_coordination_number": 4.87, "oxygen_bond_angstrom": 2.305, "share_of_its_oxygens_on_Si": 0.55, "share_of_its_oxygens_on_Hf": 0.64}, "Zr": {"effective_coordination_number": 4.8, "oxygen_bond_angstrom": 2.044, "share_of_its_oxygens_on_Si": 0.35, "share_of_its_oxygens_on_Hf": 0.77}}, "Si_O_Si_bridges": 41, "oxygens_on_one_Si": 13, "O_O_bonds": 0}, "structure_from_the_learned_potentials": {"cell_angstrom": [10.5, 10.5, 29.0], "elements": "O Si O Si O O Si Si O Si O Si O O O O Si O O O O Si Si O O O Si O O O O O Si O O O O Si O O O O Si O O Si Si Si O O O Si O O Si O O O O O O Si Si O O O O O Si Si Si Si O Hf O O Hf O O O Hf Hf O O O Hf O Hf O Hf O O Hf O O O O Hf O O O O O Hf Hf O O Hf Hf O O Hf Hf O Hf O O Hf O O O O O O O O Hf O Hf O Hf O O O O O O Hf O O O Hf Hf Hf O Ca O O Zr Ca O O O Zr O O O Zr O O Zr Zr Zr O O O", "tags": "0011100001111100010101111001100101010111011010111111001101100000000000111122222221121211112122221211111121212222222221211112222111221212111121111111111111111111111111", "positions_angstrom": [[10.264, 2.8, 5.409], [2.263, 7.018, 6.953], [5.827, 6.55, 12.387], [6.869, 0.081, 12.034], [3.319, 4.848, 12.805], [3.798, 2.827, 8.198], [10.419, 5.594, 7.449], [8.931, 3.667, 5.918], [3.517, 6.931, 5.95], [5.452, 6.97, 10.913], [5.632, 0.197, 10.95], [4.205, 3.148, 9.688], [8.984, 4.642, 12.461], [1.979, 2.624, 12.77], [2.628, 7.058, 8.534], [5.298, 7.05, 7.774], [6.586, 6.3, 8.366], [8.684, 7.397, 15.186], [7.691, 7.498, 8.431], [9.244, 6.386, 10.628], [1.378, 5.684, 6.77], [9.434, 1.343, 11.186], [2.556, 1.967, 14.166], [9.168, 2.494, 9.94], [0.254, 0.47, 10.772], [4.754, 1.205, 6.257], [3.985, 2.627, 6.594], [6.084, 8.326, 10.297], [9.376, 2.105, 12.576], [5.816, 10.239, 8.228], [1.142, 0.468, 6.039], [1.523, 0.915, 14.762], [9.658, 3.0, 8.479], [5.664, 3.076, 10.126], [2.437, 2.69, 6.046], [2.787, 3.228, 15.197], [10.167, 6.987, 8.225], [10.09, 5.682, 11.964], [3.833, 6.97, 10.76], [3.784, 9.313, 9.707], [7.506, 3.908, 5.132], [1.511, 8.486, 10.53], [5.359, 9.68, 9.736], [3.308, 9.922, 7.349], [8.155, 0.369, 11.101], [5.055, 7.336, 6.187], [0.471, 9.602, 9.917], [9.105, 7.432, 9.352], [6.182, 5.832, 9.88], [7.002, 9.326, 13.012], [9.507, 8.908, 9.817], [1.764, 3.754, 16.332], [1.452, 8.335, 6.445], [1.031, 9.946, 8.446], [2.902, 7.959, 9.866], [2.937, 3.538, 10.518], [5.306, 8.948, 5.963], [2.146, 9.205, 19.36], [0.094, 6.685, 13.112], [5.923, 6.235, 5.321], [10.247, 4.506, 8.631], [1.723, 9.815, 7.024], [6.281, 4.722, 5.893], [6.855, 5.044, 7.382], [4.933, 3.802, 5.965], [8.547, 2.899, 7.3], [9.44, 5.187, 6.228], [0.447, 2.175, 7.894], [0.943, 2.064, 6.324], [4.836, 10.209, 6.922], [2.242, 4.008, 11.964], [5.641, 1.428, 14.358], [7.847, 0.166, 20.117], [2.292, 9.018, 17.344], [0.545, 6.484, 23.805], [0.54, 8.926, 23.867], [9.294, 2.538, 23.444], [2.291, 6.533, 21.846], [4.04, 6.483, 23.804], [2.292, 1.286, 21.862], [2.291, 7.779, 23.436], [6.234, 8.748, 17.844], [10.291, 7.866, 19.625], [9.291, 9.258, 22.053], [2.626, 4.248, 17.604], [5.794, 2.538, 23.444], [7.835, 7.985, 18.913], [6.133, 4.422, 19.107], [7.535, 5.379, 20.212], [2.383, 3.954, 19.59], [5.788, 6.537, 21.846], [3.605, 2.377, 19.738], [0.544, 5.12, 22.328], [2.292, 4.004, 22.047], [7.543, 8.926, 23.868], [0.542, 3.682, 23.863], [9.201, 5.97, 17.389], [9.292, 7.782, 23.437], [8.572, 4.715, 15.141], [2.415, 0.519, 17.608], [7.208, 2.764, 20.024], [6.207, 2.734, 15.134], [0.805, 4.966, 15.805], [9.223, 6.097, 19.442], [4.042, 10.372, 22.344], [0.165, 0.181, 20.116], [9.295, 6.534, 21.85], [9.354, 3.82, 16.996], [7.543, 10.374, 22.347], [5.794, 4.008, 22.049], [7.543, 1.24, 23.821], [2.292, 2.536, 23.445], [0.542, 10.372, 22.345], [9.296, 4.004, 22.045], [7.545, 5.12, 22.326], [0.545, 1.239, 23.821], [4.04, 8.924, 23.865], [9.207, 2.156, 19.911], [4.043, 1.238, 23.82], [4.166, 4.949, 20.044], [6.558, 3.881, 12.801], [9.448, 10.116, 14.683], [0.095, 9.737, 17.372], [5.793, 9.262, 22.057], [7.546, 3.683, 23.859], [5.793, 1.29, 21.862], [5.791, 7.78, 23.436], [7.361, 4.02, 17.31], [5.497, 1.382, 19.75], [4.087, 1.412, 13.91], [4.042, 5.12, 22.328], [2.291, 9.259, 22.054], [6.033, 6.129, 17.962], [9.293, 1.285, 21.864], [0.764, 5.409, 20.188], [7.54, 6.486, 23.799], [5.563, 2.663, 18.116], [2.199, 0.788, 19.57], [9.48, 4.029, 19.005], [5.88, 0.232, 18.164], [4.041, 3.681, 23.861], [7.318, 6.026, 16.284], [8.182, 3.209, 13.846], [6.962, 1.624, 16.949], [6.15, 0.284, 15.39], [3.972, 6.239, 17.03], [4.084, 0.01, 20.294], [4.232, 8.5, 17.417], [7.737, 9.216, 14.954], [7.508, 4.148, 10.81], [7.902, 9.936, 17.046], [2.183, 6.938, 18.191], [5.513, 5.573, 15.32], [5.172, 5.028, 13.512], [0.62, 2.671, 16.721], [8.745, 2.136, 15.567], [6.632, 1.358, 13.042], [10.406, 0.704, 16.012], [6.481, 7.929, 16.073], [1.491, 7.976, 15.707], [9.19, 9.562, 18.931], [1.701, 7.405, 19.97], [0.086, 6.774, 15.131], [8.897, 1.679, 17.968], [0.964, 2.536, 19.72], [0.931, 4.834, 11.484]]}, "structure_after_r2SCAN": {"cell_angstrom": [10.5, 10.5, 29.0], "elements": "O Si O Si O O Si Si O Si O Si O O O O Si O O O O Si Si O O O Si O O O O O Si O O O O Si O O O O Si O O Si Si Si O O O Si O O Si O O O O O O Si Si O O O O O Si Si Si Si O Hf O O Hf O O O Hf Hf O O O Hf O Hf O Hf O O Hf O O O O Hf O O O O O Hf Hf O O Hf Hf O O Hf Hf O Hf O O Hf O O O O O O O O Hf O Hf O Hf O O O O O O Hf O O O Hf Hf Hf O Ca O O Zr Ca O O O Zr O O O Zr O O Zr Zr Zr O O O", "tags": "0011100001111100010101111001100101010111011010111111001101100000000000111122222221121211112122221211111121212222222221211112222111221212111121111111111111111111111111", "positions_angstrom": [[10.264, 2.8, 5.409], [2.263, 7.018, 6.953], [5.814, 6.646, 12.427], [6.669, 0.313, 11.981], [3.408, 4.948, 12.755], [3.798, 2.827, 8.198], [10.419, 5.594, 7.449], [8.931, 3.667, 5.918], [3.517, 6.931, 5.95], [5.457, 7.025, 10.955], [5.477, 0.338, 10.848], [4.29, 3.219, 9.656], [9.238, 4.692, 12.354], [1.797, 2.905, 12.654], [2.628, 7.058, 8.534], [5.298, 7.05, 7.774], [6.586, 6.3, 8.366], [8.455, 7.77, 15.033], [7.691, 7.498, 8.431], [9.243, 6.48, 10.607], [1.378, 5.684, 6.77], [9.345, 1.364, 11.196], [2.332, 2.251, 14.073], [9.159, 2.495, 9.915], [0.165, 0.472, 10.791], [4.754, 1.205, 6.257], [3.985, 2.627, 6.594], [6.06, 8.398, 10.32], [9.264, 2.171, 12.548], [5.816, 10.239, 8.228], [1.142, 0.468, 6.039], [1.282, 1.21, 14.653], [9.658, 3.0, 8.479], [5.777, 3.185, 9.981], [2.437, 2.69, 6.046], [2.548, 3.52, 15.096], [10.167, 6.987, 8.225], [10.194, 5.884, 11.916], [3.837, 6.992, 10.751], [3.742, 9.316, 9.673], [7.506, 3.908, 5.132], [1.474, 8.495, 10.517], [5.308, 9.71, 9.727], [3.308, 9.922, 7.349], [8.009, 0.468, 11.076], [5.055, 7.336, 6.187], [0.445, 9.63, 9.919], [9.097, 7.484, 9.323], [6.19, 5.896, 9.892], [6.73, 9.601, 13.002], [9.474, 8.973, 9.741], [1.555, 4.056, 16.252], [1.452, 8.335, 6.445], [1.031, 9.946, 8.446], [2.882, 7.96, 9.877], [3.043, 3.67, 10.488], [5.306, 8.948, 5.963], [1.923, 9.634, 19.235], [0.024, 6.915, 13.086], [5.923, 6.235, 5.321], [10.247, 4.506, 8.631], [1.723, 9.815, 7.024], [6.281, 4.722, 5.893], [6.855, 5.044, 7.382], [4.933, 3.802, 5.965], [8.547, 2.899, 7.3], [9.44, 5.187, 6.228], [0.447, 2.175, 7.894], [0.943, 2.064, 6.324], [4.836, 10.209, 6.922], [2.29, 4.233, 11.87], [5.415, 1.801, 14.203], [7.659, 0.552, 20.009], [2.116, 9.424, 17.24], [0.34, 6.92, 23.676], [0.334, 9.362, 23.737], [9.089, 2.974, 23.314], [2.085, 6.969, 21.717], [3.835, 6.919, 23.674], [2.086, 1.721, 21.733], [2.085, 8.215, 23.306], [6.044, 9.161, 17.797], [10.101, 8.285, 19.492], [9.086, 9.694, 21.924], [2.42, 4.621, 17.486], [5.588, 2.974, 23.315], [7.658, 8.359, 18.807], [5.916, 4.857, 19.009], [7.343, 5.794, 20.082], [2.169, 4.382, 19.488], [5.583, 6.973, 21.716], [3.375, 2.797, 19.61], [0.338, 5.556, 22.199], [2.086, 4.439, 21.918], [7.337, 9.362, 23.739], [0.337, 4.118, 23.733], [9.048, 6.389, 17.222], [9.086, 8.217, 23.307], [8.402, 5.115, 14.979], [2.257, 0.92, 17.479], [7.006, 3.171, 19.878], [5.833, 3.248, 14.814], [0.552, 5.242, 15.739], [9.019, 6.534, 19.317], [3.836, 10.808, 22.215], [-0.048, 0.613, 19.978], [9.089, 6.969, 21.72], [9.181, 4.224, 16.88], [7.338, 10.81, 22.217], [5.588, 4.444, 21.92], [7.338, 1.676, 23.692], [2.087, 2.971, 23.315], [0.336, 10.808, 22.216], [9.09, 4.44, 21.916], [7.34, 5.556, 22.196], [0.34, 1.674, 23.692], [3.835, 9.36, 23.735], [9.01, 2.582, 19.8], [3.838, 1.674, 23.69], [3.974, 5.368, 19.91], [6.704, 4.17, 12.605], [9.226, 10.479, 14.572], [-0.089, 10.124, 17.26], [5.588, 9.698, 21.928], [7.34, 4.118, 23.73], [5.587, 1.725, 21.733], [5.586, 8.216, 23.306], [7.177, 4.402, 17.147], [5.255, 1.826, 19.635], [3.848, 1.671, 13.809], [3.836, 5.555, 22.198], [2.086, 9.694, 21.924], [5.844, 6.529, 17.851], [9.087, 1.72, 21.734], [0.554, 5.844, 20.058], [7.335, 6.921, 23.67], [5.332, 3.11, 17.994], [1.988, 1.209, 19.432], [9.278, 4.458, 18.863], [5.712, 0.67, 18.077], [3.836, 4.117, 23.731], [7.133, 6.433, 16.174], [8.215, 3.544, 13.72], [6.771, 2.067, 16.902], [6.003, 0.792, 15.317], [3.785, 6.654, 16.885], [3.875, 0.43, 20.159], [4.054, 8.915, 17.31], [7.522, 9.59, 14.909], [7.65, 4.272, 10.707], [7.706, 10.318, 16.961], [2.044, 7.334, 18.113], [5.355, 5.972, 15.242], [5.208, 5.048, 13.578], [0.411, 2.979, 16.648], [8.51, 2.516, 15.483], [6.361, 1.646, 12.87], [10.164, 1.054, 15.916], [6.282, 8.336, 16.027], [1.269, 8.26, 15.674], [9.002, 9.976, 18.848], [1.513, 7.829, 19.864], [-0.154, 7.085, 15.116], [8.689, 2.054, 17.871], [0.75, 2.968, 19.593], [1.098, 5.209, 11.358]]}, "run_times": ["melt and quench of 2 cells with the learned potential PET-MAD, 64 runs (166 atoms): 1,982 to 6,646 s each on 4 vCPUs (AMD EPYC, Intel Xeon).", "r²SCAN relaxation, 126 runs (166 atoms): 110 to 870 s each on 16 vCPUs (AMD EPYC, Intel Xeon).", "HSE06 single point, 4 runs (166 atoms): 451 to 991 s each on 16 vCPUs (AMD EPYC, Intel Xeon)."]}